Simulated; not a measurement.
{"material": "amorphous Al₇₃Hf₂₇ oxynitride with 47% N", "nominal_atomic_percent": {"Al": 31.41, "Hf": 11.62, "N": 26.78, "O": 30.19}, "how_its_cells_were_made": "The learned potential PET-MAD-S 1.6 cooled 6 melts of about 100 atoms (starting temperature 3900 to 4400 K) at 86 to 96 K/ps, with its pressure corrected to DFT's, to 45% of their starting temperature, and then to 300 K in a few ps. VASP, in r²SCAN+rVV10 without spin, then relaxed each glass's atoms and volume at 0 K. Springs kept the hot anions from pairing. So fast a quench leaves more disorder than a real glass has, and the composition may really crystallise or unmix.", "cell": "Number 5 of 6. One cell's values scatter about the glass's.", "atoms_in_the_cell": {"Al": 32, "Hf": 11, "N": 26, "O": 31}, "structure": {"method": "A learned potential's quench, last relaxed in r²SCAN+rVV10 by our DFT code.", "cubic_cell_side_angstrom": 10.47, "positions_angstrom": {"Al": [[3.12, 1.58, 6.33], [8.81, 0.38, 1.5], [6.2, 2.54, 1.06], [8.51, 2.75, 6.27], [0.69, 5.0, 10.16], [2.72, 8.41, 9.55], [3.85, 5.44, 8.83], [6.26, 0.89, 5.75], [8.72, 10.27, 4.9], [1.37, 6.3, 7.81], [0.31, 1.94, 0.24], [5.91, 9.84, 2.87], [0.55, 0.36, 6.01], [4.33, 2.94, 3.57], [7.3, 8.69, 7.35], [9.41, 4.8, 4.4], [4.67, 1.2, 9.19], [1.35, 8.01, 1.65], [1.96, 3.99, 5.59], [3.62, 7.79, 3.74], [10.01, 8.01, 8.82], [5.95, 5.31, 3.01], [7.29, 2.39, 3.38], [6.17, 7.4, 4.92], [3.46, 0.28, 4.14], [1.45, 0.04, 8.61], [3.73, 6.33, 6.48], [4.92, 3.38, 6.66], [0.66, 9.8, 3.54], [8.48, 3.74, 9.29], [2.16, 2.87, 8.3], [4.26, 6.8, 1.04]], "Hf": [[6.63, 5.57, 10.38], [4.04, 9.21, 7.05], [3.33, 10.46, 1.27], [6.5, 9.24, 10.14], [2.08, 5.43, 3.04], [8.56, 0.48, 8.43], [0.16, 2.25, 3.71], [8.52, 7.61, 2.44], [0.34, 7.33, 5.17], [3.08, 3.68, 0.67], [7.21, 5.3, 6.75]], "N": [[1.99, 5.76, 6.1], [4.35, 6.32, 2.83], [10.36, 9.27, 5.17], [2.96, 8.03, 0.78], [8.31, 8.8, 8.9], [1.64, 0.76, 4.4], [3.66, 3.15, 5.26], [4.57, 5.17, 0.03], [1.75, 7.55, 3.52], [6.59, 2.73, 6.03], [3.92, 2.29, 7.91], [1.58, 5.19, 1.22], [4.38, 7.76, 5.51], [4.9, 5.13, 7.29], [9.36, 6.59, 3.98], [2.18, 4.51, 9.06], [3.09, 7.18, 8.18], [7.75, 5.36, 8.74], [4.47, 0.33, 5.76], [3.43, 10.18, 9.37], [0.79, 4.15, 4.14], [4.08, 9.41, 3.13], [9.53, 1.48, 5.31], [5.91, 3.46, 2.74], [7.58, 10.24, 6.43], [8.92, 4.52, 6.12]], "O": [[7.82, 9.31, 1.21], [5.67, 8.81, 8.07], [1.53, 2.62, 6.66], [4.66, 2.16, 0.26], [1.0, 8.96, 9.35], [6.42, 0.65, 9.19], [6.76, 0.68, 3.99], [8.73, 3.37, 3.55], [3.25, 3.86, 2.6], [2.07, 1.93, 0.9], [10.04, 3.62, 10.18], [0.13, 7.47, 7.2], [8.59, 2.48, 8.07], [1.41, 9.81, 1.93], [2.2, 10.45, 6.95], [5.41, 10.15, 1.15], [10.33, 0.11, 7.65], [7.27, 6.02, 1.86], [9.41, 0.74, 10.27], [1.18, 1.69, 9.13], [6.4, 5.68, 4.65], [5.74, 7.47, 0.16], [4.0, 1.38, 2.86], [6.81, 8.44, 3.63], [0.22, 6.39, 9.28], [7.25, 7.31, 6.33], [10.14, 1.67, 1.9], [10.13, 7.67, 1.34], [7.45, 1.52, 1.77], [7.16, 3.57, 0.03], [9.29, 10.01, 3.09]]}}, "density": {"method": "The volume that VASP's r²SCAN+rVV10 gave after the learned potential's quench.", "known_error": "It was 4% from the measured density (root mean square) in 45 oxide glasses and dense films.", "g_per_cm3": 5.33}, "thermal_conductivity": {"method": "Calculated by the harmonic theory of Allen and Feldman, in r²SCAN+rVV10 without spin, by our plane-wave PAW DFT code. That relaxed the cell's atoms again at its volume, to 0.003 eV/Å, and found its force constants by perturbation theory, at 500 eV and Γ. They were interpolated to 4×4×4 wavevectors, with the long-ranged forces of the Born charges. A mode's diffusivity sums its couplings to the others by the heat flux, and we gave that sum's delta function a Gaussian's standard deviation of 1.5 meV, which is four spacings of the lower half of the modes. The modes have Bose–Einstein statistics, and the structure is frozen at every temperature. Anharmonicity, the long free paths of sound waves, any electrons' heat and a film's interfaces are left out.", "known_error": "It usually reads low, and it failed its check on films. For about 55 bulk oxide glasses at room temperature, it gave a median 0.8 of the measured value, and 0.65 to 1.1 for eight in ten. About a quarter of those were measured as diffusivities, which we multiplied by our own heat capacities. For 19 oxide and nitride films the median was 0.8 too, but that range was 0.5 to 1.6, and it predicted the changes between one laboratory's films no better than assuming none. In–Zn and In–Ga–Zn oxides read 0.45 to 0.75, and no oxide of Hf or Zr could be checked. Other temperatures are nearly unchecked, and the cold values can be much lower still, as Si₃N₄'s was at 100 K.", "at_300_k_w_per_m_k": 0.95, "along_x_y_and_z_at_300_k_w_per_m_k": [0.941, 0.956, 0.955], "by_temperature_w_per_m_k": {"100 K": 0.366, "150 K": 0.568, "200 K": 0.732, "250 K": 0.857, "300 K": 0.95, "400 K": 1.07, "500 K": 1.14, "600 K": 1.19}}, "dielectric_response": {"method": "Perturbation theory in r²SCAN+rVV10 by our DFT code, on a shifted 2×2×2 mesh, with the ions' part from the harmonic modes at Γ. One soft mode can dominate that part in a cell.", "known_error": "These weren't themselves checked against measurements. In 356 oxide cells both constants were a median 2% above those of a method in VASP, whose static constant erred by about 25% against measured oxides. That one was 1.6 to 1.8 times too high for five of nine films with much La or Zr, and only 0.4 to 0.6 of the four highest measured constants, those of Nb₂O₅, SrTa₂O₆, LaLuO₃ and a bismuth borate.", "electronic_dielectric_constant": 4.22, "static_dielectric_constant": 14.8, "mean_born_charges_e": {"Al": 2.75, "Hf": 4.58, "N": -2.64, "O": -2.25}}, "run_times": ["r²SCAN+rVV10 relaxation, perturbation theory with a field and Allen–Feldman sums in our DFT code (100 atoms): 440 s on 16 vCPUs (AMD EPYC)."]}